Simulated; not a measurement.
{"material": "amorphous HfSiO₄", "defect": "Fe in place of Hf", "method": "These results are calculated by density functional theory, in the hybrid HSE06 unless a key names another functional. The film is modelled by 6 periodic cells, with no surface, which were chosen from 8 for a low energy, a wide gap and few dangling bonds. First the learned potential PET-MAD-S 1.6 quenched them from the melt at about 70 K/ps, with springs to keep hot anions from pairing. r²SCAN then aged each by keeping whichever of over 100 local disturbances lowered it, and r²SCAN+rVV10 relaxed it to zero stress. Plain r²SCAN then relaxed its atoms once more. Each site is a random Hf atom of a cell. The film only relaxes about the defect, and isn't melted or annealed with it, so an impurity that was there during growth may be bonded otherwise. Our plane-wave PAW DFT code relaxed each charge at fixed volume and spin, first in r²SCAN (500 eV) from distorted starts and from the neighbouring charges' structures, and then in HSE06 (450 eV) from the best of those, at Γ. Spin–orbit coupling and zero-point motion are left out. Charged cells have Kumagai and Oba's correction, and vertical levels that of Gake et al., both in our own code, with the film's dielectric constants from perturbation theory in r²SCAN, at Γ in one to three of its cells.", "known_error": "In our tests, mostly on vacancies, H and main-group guests in oxides and nitrides, a site's thermodynamic level in HSE06 moved by 0.05 eV in VASP at the same structures (root mean square), by 0.2 in a cell four times as large, and by 0.2 with 60% more starts, which moved a mean of six sites by 0.1. Most hardly moved, and a few by 1 eV or more. Those starts moved HSE06's vertical levels by 0.4 eV, and formation energies in both HSE06 and r²SCAN by 0.2, apart from two sites in Si₃N₄. Where we compared them, HSE06's gaps of such cells lay from about 1.5 eV under measured ones (SiO₂ and AlN) to about 1 over (Nb₂O₅), so whether a level near an edge is in a real film's gap isn't settled.", "check_against_measurements": "In HSE06, eleven vertical levels in amorphous oxides were 0.9 eV from measured absorption, photoemission and detrapping energies (root mean square), which misses our bar of 0.6, though an absorption also has the attraction that these leave out. The error in a change was 1.2 eV, against 2.1 for predicting none. HSE06's thermodynamic levels in two silicate glasses failed against redox potentials in melts: under 80% of pairs were in order, and changes were worse than predicting none. A melt compensates each charge and these cells don't, and the errors follow the defect's charge, by about 1 eV for each unit.", "definitions": "A level is the Fermi level at which two relaxed charges are equal in energy, whatever barrier lies between them. A vertical level keeps the atoms of its first charge, and has no attraction between electron and hole. Each method's edges are its own highest filled and lowest empty levels of the same cell with nothing added. They can be tail states, and they and the film's own traps can lie on the miscoordinated atoms that a fast quench leaves. U is the level at which a charge gains an electron less that at which it loses one. It is given only at sites where every carrier is on or beside the defect, and the spin on the Fe changes in both steps with no bond between anions made or broken, so its mean needn't be the difference of the mean levels. A carrier counts as spread if under about half of it lies in a sphere of 15 atoms' volume. So small a cell can't hold a shallow, hydrogen-like state. A state with no unpaired electron is spin-restricted. Each method has its own state of each charge, which is the lowest that it found, except that one with a spread carrier has to be 0.7 eV lower to count, and one with a carrier trapped elsewhere 0.5 eV. Charges that weren't tried can be lower, as the film itself can trap further carriers. A bond is any contact within 0.45 Å of the covalent radii's sum that no third atom bridges at over 80°. Formation energies have the Fermi level at the method's own valence edge, and exchange atoms with bcc Fe and hcp Hf. They leave out what the glass itself gained, where undoing the defect shows a gain. If the Fe held all the change, its formal valence would be the charge plus 4. An atom's spin or share is that in its Voronoi cell.", "charges_tried": ["+1", "0", "−1", "−2", "−3"], "site": "1 of 6", "place_angstrom": [3.5, 2.41, 3.36], "bonds_of_the_Hf_that_was_there_in_r2scan": "O at 1.93, O at 1.96, O at 1.98, O at 2.08, O at 2.21, O at 2.73 Å", "the_host_cells_atoms_by_number_of_bonds_in_r2scan": {"Hf": {"5": 2, "6": 12, "7": 2, "8": 2}, "O": {"2": 36, "3": 31, "4": 5}, "Si": {"4": 17, "5": 1}}, "structure_before_relaxing_made_from_the_r2scan_host": {"lattice_angstrom": [[11.572, 0.355, 0.356], [0.357, 11.033, -0.283], [0.352, -0.285, 11.253]], "positions_angstrom": {"Hf1": [3.25, 3.2, 6.67], "Hf2": [8.77, 5.44, 6.01], "Hf3": [0.59, 6.2, 6.61], "Hf4": [2.67, 8.62, 6.15], "Hf5": [2.84, 6.57, 9.41], "Hf6": [0.67, 9.71, -0.12], "Hf7": [0.32, 1.63, 1.77], "Hf8": [6.57, 3.13, 6.55], "Hf9": [3.47, 0.75, 0.31], "Hf10": [0.49, 3.52, 4.79], "Hf11": [5.27, 6.72, 6.67], "Hf12": [10.59, 7.65, 10.1], "Hf13": [1.68, 0.74, 9.2], "Hf14": [11.48, 4.37, 10.07], "Hf15": [1.31, 0.48, 5.88], "Hf16": [6.05, 4.79, 9.26], "Hf17": [9.54, 1.51, 6.75], "O18": [0.95, 11.45, 3.17], "O19": [2.25, 2.2, 5.0], "O20": [1.36, 9.3, 1.7], "O21": [9.23, 7.22, 6.86], "O22": [10.44, 0.63, 1.52], "O23": [2.72, 4.37, 1.02], "O24": [3.57, 7.61, -0.39], "O25": [12.03, 2.6, 9.55], "O26": [6.79, 7.86, 6.3], "O27": [2.51, 6.87, 7.48], "O28": [1.27, 7.74, 10.05], "O29": [8.77, 8.81, 4.76], "O30": [7.35, 1.3, 6.93], "O31": [4.82, 6.25, 8.56], "O32": [0.79, 5.78, 1.98], "O33": [4.19, 7.6, 5.08], "O34": [7.98, 6.93, 1.69], "O35": [8.7, 7.55, 10.51], "O36": [-0.24, 2.93, 3.08], "O37": [8.14, 6.01, 4.29], "O38": [10.87, 5.4, 5.78], "O39": [4.35, 8.7, 7.47], "O40": [11.38, 2.32, 6.17], "O41": [5.96, 10.83, 7.88], "O42": [2.33, 1.64, 7.45], "O43": [4.88, 3.63, 7.69], "O44": [1.59, -0.82, 7.57], "O45": [10.54, 9.04, 8.75], "O46": [7.94, 2.31, 10.97], "O47": [0.63, 8.27, 6.69], "O48": [7.37, 4.51, 2.29], "O49": [1.61, 0.21, 11.35], "O50": [9.88, 5.38, 2.55], "O51": [4.13, 5.16, 5.46], "O52": [1.75, 9.58, 4.54], "O53": [8.53, -0.8, 2.84], "O54": [9.13, 0.39, 5.13], "O55": [3.86, 10.68, 9.33], "O56": [8.26, 9.83, 7.06], "O57": [7.31, 3.33, 8.68], "O58": [2.26, 4.65, 9.83], "O59": [8.8, 3.46, 6.42], "O60": [4.78, 4.02, 10.45], "O61": [3.35, 6.24, 2.9], "O62": [3.01, 2.12, 10.37], "O63": [1.59, 4.37, 6.51], "O64": [11.44, 6.11, 8.83], "O65": [4.05, 9.95, 0.64], "O66": [9.31, 1.62, 8.73], "O67": [11.15, 5.99, 11.46], "O68": [11.04, 9.53, 3.81], "O69": [12.18, 10.65, 9.55], "O70": [4.76, 1.98, 5.74], "O71": [7.08, 1.96, 2.25], "O72": [11.33, 11.1, 6.94], "O73": [7.05, 5.64, 10.69], "O74": [2.15, 4.15, 3.54], "O75": [9.59, 4.01, 9.84], "O76": [5.38, 1.24, 0.36], "O77": [3.33, -0.32, 5.83], "O78": [6.33, 10.63, 5.29], "O79": [10.3, 9.41, 0.4], "O80": [6.86, 3.3, 4.59], "O81": [6.02, 8.14, 0.68], "O82": [4.99, 3.48, 2.77], "O83": [5.7, 8.91, 9.7], "O84": [4.37, 0.65, 3.6], "O85": [2.46, 1.77, 1.84], "O86": [7.9, 0.17, 0.53], "O87": [1.85, 6.72, 5.0], "O88": [11.48, 3.96, 0.87], "O89": [6.81, 5.27, 6.91], "Si90": [6.59, 3.31, 3.01], "Si91": [7.07, 10.86, 6.71], "Si92": [3.26, 3.67, 10.72], "Si93": [2.26, 5.2, 2.3], "Si94": [9.12, -0.37, 1.41], "Si95": [0.91, 9.81, 3.16], "Si96": [11.12, 5.43, 1.56], "Si97": [4.96, 9.76, 8.54], "Si98": [8.31, 8.41, 6.26], "Si99": [9.52, 10.05, 4.04], "Si100": [4.74, 8.7, -0.11], "Si101": [7.26, 7.19, 0.26], "Si102": [11.75, 9.94, 8.05], "Si103": [6.94, 1.49, 0.7], "Si104": [8.58, 2.77, 9.56], "Si105": [3.35, 6.29, 4.53], "Si106": [4.61, 0.39, 5.17], "Si107": [8.31, 5.74, 2.7], "Fe108": [3.5, 2.41, 3.36]}}, "gap_in_hse06_ev": 5.88, "gap_in_r2scan_ev": 4.72, "levels": [{"charges": "+1/0", "above_valence_edge_in_hse06_ev": 0.84, "below_conduction_edge_in_hse06_ev": 5.04, "above_valence_edge_in_r2scan_ev": -0.11, "notes_on_hse06": ["Here a carrier lies mainly on the film's atoms beyond the defect's first neighbours at charge +1, in a trap that the film has anyway or that the defect made."]}, {"charges": "0/−1", "above_valence_edge_in_hse06_ev": 1.35, "below_conduction_edge_in_hse06_ev": 4.53, "above_valence_edge_in_r2scan_ev": 1.21}, {"charges": "−1/−2", "above_valence_edge_in_hse06_ev": 4.22, "below_conduction_edge_in_hse06_ev": 1.66, "above_valence_edge_in_r2scan_ev": 3.55}, {"charges": "−2/−3", "above_valence_edge_in_hse06_ev": 6.12, "below_conduction_edge_in_hse06_ev": -0.24, "above_valence_edge_in_r2scan_ev": 5.1, "notes_on_hse06": ["Here it lies above the conduction edge, so charge −3 is at best metastable."]}], "vertical_levels": [{"from_charge": "0", "to_charge": "−1", "above_valence_edge_in_hse06_ev": 2.79, "below_conduction_edge_in_hse06_ev": 3.09}, {"from_charge": "−1", "to_charge": "0", "above_valence_edge_in_hse06_ev": 0.25, "below_conduction_edge_in_hse06_ev": 5.63}, {"from_charge": "−1", "to_charge": "−2", "above_valence_edge_in_hse06_ev": 5.44, "below_conduction_edge_in_hse06_ev": 0.44}, {"from_charge": "−2", "to_charge": "−1", "above_valence_edge_in_hse06_ev": 2.79, "below_conduction_edge_in_hse06_ev": 3.09}, {"from_charge": "−3", "to_charge": "−2", "above_valence_edge_in_hse06_ev": 4.91, "below_conduction_edge_in_hse06_ev": 0.97}], "u_by_charge_in_hse06_ev": {"−1": 2.86, "−2": 1.91}, "states_in_hse06": [{"charge": "+1", "unpaired_electrons": 3, "carriers": "some trapped elsewhere in the film", "lowest_of_the_charges_tried_at_fermi_levels": "below 0.84 eV", "formation_energy_in_r2scan_ev": 6.8, "correction_included_in_hse06_ev": 0.01, "bonds_of_the_added_Fe": "O at 1.75, O at 1.76, O at 1.90, O at 1.91, O at 1.95 Å", "atoms_with_most_spin": [{"atom": "Fe108", "spin": 3.46}, {"atom": "O45", "spin": -0.84, "from_the_added_atom_angstrom": 8.5, "bonds": "Si at 1.74, Hf at 2.21 Å"}, {"atom": "O85", "spin": 0.19, "from_the_added_atom_angstrom": 1.9, "bonds": "Fe at 1.90, Hf at 2.08, Hf at 2.09 Å"}, {"atom": "O82", "spin": 0.14, "from_the_added_atom_angstrom": 1.7, "bonds": "Si at 1.66, Fe at 1.75 Å"}], "other_minima": [{"uncorrected_energy_over_this_in_hse06_ev": 0.16, "unpaired_electrons": 3}, {"uncorrected_energy_over_this_in_hse06_ev": 0.17, "unpaired_electrons": 5}, {"uncorrected_energy_over_this_in_hse06_ev": 0.61, "unpaired_electrons": 3}, {"uncorrected_energy_over_this_in_hse06_ev": 0.87, "unpaired_electrons": 3, "carriers": "on or beside the defect"}], "unpaired_electrons_tried_in_either_method": [1, 3, 5], "starts": {"HSE06": 7, "r²SCAN": 17}, "largest_force_ev_per_angstrom": 0.036, "relaxed_positions_of_atoms_that_moved_over_0.15_angstrom": {"Hf12": [10.7, 7.51, 10.3], "O32": [0.64, 5.57, 2.19], "O47": [0.53, 8.25, 6.81], "O48": [7.0, 4.59, 2.36], "O50": [9.65, 5.07, 2.4], "O70": [4.79, 1.93, 5.96], "O74": [2.24, 4.0, 3.52], "O80": [6.67, 3.26, 4.61], "O82": [4.74, 3.36, 2.79], "O84": [4.32, 0.95, 3.65], "Si90": [6.37, 3.27, 3.04], "Si96": [11.03, 5.25, 1.64], "Si107": [8.16, 5.65, 2.69]}}, {"charge": "0", "unpaired_electrons": 4, "carriers": "on or beside the defect", "lowest_of_the_charges_tried_at_fermi_levels": "above 0.84 eV and below 1.35 eV", "formation_energy_in_r2scan_ev": 6.69, "bonds_of_the_added_Fe": "O at 1.75, O at 1.76, O at 1.89, O at 1.91, O at 1.94 Å", "atoms_with_most_spin": [{"atom": "Fe108", "spin": 3.47}, {"atom": "O85", "spin": 0.19, "from_the_added_atom_angstrom": 1.9, "bonds": "Fe at 1.89, Hf at 2.09, Hf at 2.09 Å"}, {"atom": "O82", "spin": 0.13, "from_the_added_atom_angstrom": 1.8, "bonds": "Si at 1.66, Fe at 1.75 Å"}], "unpaired_electrons_tried_in_either_method": [0, 2, 4], "starts": {"HSE06": 1, "r²SCAN": 12}, "largest_force_ev_per_angstrom": 0.026, "relaxed_positions_of_atoms_that_moved_over_0.15_angstrom": {"O23": [2.63, 4.49, 0.93], "O32": [0.64, 5.6, 2.16], "O44": [1.76, -0.69, 7.46], "O45": [10.39, 9.0, 8.84], "O47": [0.62, 8.27, 6.86], "O48": [7.03, 4.59, 2.34], "O50": [9.67, 5.11, 2.39], "O70": [4.83, 1.98, 5.92], "O74": [2.21, 4.02, 3.48], "O77": [3.36, -0.25, 5.57], "O78": [6.35, 10.73, 5.14], "O80": [6.71, 3.29, 4.6], "O82": [4.75, 3.46, 2.79], "O84": [4.4, 1.05, 3.57], "Si90": [6.38, 3.3, 3.04], "Si96": [11.03, 5.28, 1.59], "Si102": [11.54, 9.87, 8.12], "Si106": [4.64, 0.55, 5.12], "Si107": [8.18, 5.66, 2.68]}}, {"charge": "−1", "unpaired_electrons": 5, "carriers": "on or beside the defect", "lowest_of_the_charges_tried_at_fermi_levels": "above 1.35 eV and below 4.22 eV", "formation_energy_in_r2scan_ev": 7.89, "correction_included_in_hse06_ev": 0.34, "bonds_of_the_added_Fe": "O at 1.82, O at 1.88, O at 1.89, O at 2.00, O at 2.24 Å", "atoms_with_most_spin": [{"atom": "Fe108", "spin": 4.22}, {"atom": "O82", "spin": 0.22, "from_the_added_atom_angstrom": 1.8, "bonds": "Si at 1.61, Fe at 1.82 Å"}, {"atom": "O84", "spin": 0.2, "from_the_added_atom_angstrom": 1.9, "bonds": "Si at 1.59, Fe at 1.88 Å"}, {"atom": "O85", "spin": 0.14, "from_the_added_atom_angstrom": 1.9, "bonds": "Fe at 1.89, Hf at 2.06, Hf at 2.06 Å"}], "unpaired_electrons_tried_in_either_method": [1, 3, 5], "starts": {"HSE06": 1, "r²SCAN": 17}, "largest_force_ev_per_angstrom": 0.016, "relaxed_positions_of_atoms_that_moved_over_0.15_angstrom": {"Hf5": [2.96, 6.48, 9.47], "Hf12": [10.58, 7.54, 10.21], "Hf15": [1.53, 0.5, 5.72], "O24": [3.52, 7.88, -0.47], "O26": [6.78, 7.84, 6.09], "O28": [1.25, 7.6, 10.11], "O31": [4.95, 6.47, 8.51], "O44": [1.71, -0.66, 7.41], "O45": [10.33, 8.94, 8.87], "O47": [0.62, 8.23, 6.91], "O48": [7.19, 4.53, 2.32], "O50": [9.75, 5.22, 2.53], "O58": [1.92, 4.66, 9.91], "O60": [4.31, 4.7, 10.17], "O61": [3.2, 6.32, 2.9], "O62": [3.11, 2.24, 10.34], "O65": [4.19, 10.1, 0.64], "O67": [11.02, 5.86, 11.49], "O69": [12.25, 10.48, 9.46], "O70": [4.89, 1.97, 5.87], "O72": [11.1, 10.94, 7.06], "O77": [3.42, -0.23, 5.58], "O78": [6.4, 10.68, 5.14], "O82": [4.84, 3.55, 2.83], "O84": [4.52, 0.91, 3.5], "Si90": [6.42, 3.31, 3.05], "Si92": [3.08, 3.79, 10.7], "Si96": [11.03, 5.31, 1.58], "Si100": [4.78, 8.84, -0.16], "Si102": [11.47, 9.81, 8.14], "Si106": [4.72, 0.52, 5.03]}}, {"charge": "−2", "unpaired_electrons": 4, "carriers": "on or beside the defect", "lowest_of_the_charges_tried_at_fermi_levels": "above 4.22 eV", "formation_energy_in_r2scan_ev": 11.44, "correction_included_in_hse06_ev": 1.04, "bonds_of_the_added_Fe": "O at 1.87, O at 1.92, O at 2.00, O at 2.29 Å", "atoms_with_most_spin": [{"atom": "Fe108", "spin": 3.67}, {"atom": "O82", "spin": 0.11, "from_the_added_atom_angstrom": 1.9, "bonds": "Si at 1.59, Fe at 1.87 Å"}, {"atom": "O84", "spin": 0.11, "from_the_added_atom_angstrom": 1.9, "bonds": "Si at 1.57, Fe at 1.92 Å"}], "unpaired_electrons_tried_in_either_method": [0, 2, 4], "starts": {"HSE06": 1, "r²SCAN": 23}, "largest_force_ev_per_angstrom": 0.021, "relaxed_positions_of_atoms_that_moved_over_0.15_angstrom": {"Hf1": [3.32, 3.22, 6.47], "Hf9": [3.42, 0.9, 0.4], "Hf13": [1.7, 0.71, 9.05], "Hf15": [1.55, 0.55, 5.65], "Hf16": [5.97, 4.87, 9.13], "O19": [2.3, 2.29, 4.87], "O24": [3.5, 7.85, -0.46], "O26": [6.74, 7.85, 6.1], "O31": [4.93, 6.48, 8.51], "O32": [0.82, 5.86, 1.78], "O34": [7.79, 6.83, 1.75], "O35": [8.66, 7.41, 10.6], "O42": [2.42, 1.76, 7.41], "O44": [1.67, -0.61, 7.36], "O45": [10.29, 8.96, 8.87], "O47": [0.61, 8.24, 6.92], "O48": [7.64, 4.34, 2.32], "O50": [9.94, 5.57, 2.66], "O58": [1.89, 4.68, 10.01], "O60": [4.27, 4.69, 10.15], "O61": [3.26, 6.38, 2.89], "O62": [3.1, 2.25, 10.37], "O67": [10.97, 5.91, 11.47], "O69": [12.23, 10.5, 9.44], "O70": [4.91, 1.97, 5.82], "O72": [11.02, 10.9, 7.05], "O73": [6.9, 5.56, 10.71], "O74": [2.0, 4.43, 3.65], "O77": [3.43, -0.19, 5.53], "O82": [5.09, 3.72, 2.7], "O84": [4.63, 0.85, 3.43], "Si92": [3.07, 3.8, 10.75], "Si100": [4.74, 8.84, -0.15], "Si102": [11.43, 9.82, 8.14], "Si106": [4.75, 0.52, 4.96], "Fe108": [3.72, 2.5, 3.08]}}, {"charge": "−3", "unpaired_electrons": 3, "carriers": "on or beside the defect", "formation_energy_in_r2scan_ev": 16.54, "correction_included_in_hse06_ev": 2.01, "bonds_of_the_added_Fe": "O at 1.88, O at 1.91, O at 2.00 Å", "atoms_with_most_spin": [{"atom": "Fe108", "spin": 3.15}, {"atom": "Hf9", "spin": -0.24, "from_the_added_atom_angstrom": 2.6, "bonds": "O at 1.98, O at 2.03, O at 2.08, O at 2.17, O at 2.32, O at 2.38 Å"}], "other_minima": [{"uncorrected_energy_over_this_in_hse06_ev": -0.04, "unpaired_electrons": 5, "carriers": "some trapped elsewhere in the film"}, {"uncorrected_energy_over_this_in_hse06_ev": 0.08, "unpaired_electrons": 3, "carriers": "some trapped elsewhere in the film"}], "unpaired_electrons_tried_in_either_method": [1, 3, 5], "starts": {"HSE06": 3, "r²SCAN": 23}, "largest_force_ev_per_angstrom": 0.035, "relaxed_positions_of_atoms_that_moved_over_0.15_angstrom": {"Hf1": [3.32, 3.25, 6.48], "Hf3": [0.57, 6.14, 6.76], "Hf4": [2.5, 8.6, 6.25], "Hf5": [2.92, 6.47, 9.52], "Hf9": [3.51, 0.96, 0.43], "Hf11": [5.18, 6.78, 6.55], "Hf12": [10.58, 7.57, 10.27], "Hf13": [1.71, 0.7, 9.04], "Hf15": [1.6, 0.59, 5.64], "Hf16": [5.95, 4.86, 9.11], "O19": [2.27, 2.39, 4.9], "O23": [2.76, 4.36, 1.17], "O24": [3.52, 7.84, -0.44], "O26": [6.71, 7.84, 6.04], "O27": [2.46, 6.82, 7.62], "O31": [4.88, 6.44, 8.48], "O32": [0.85, 5.88, 1.79], "O33": [3.95, 7.58, 5.12], "O34": [7.67, 6.66, 1.79], "O35": [8.71, 7.41, 10.73], "O41": [5.89, 10.87, 7.74], "O42": [2.42, 1.76, 7.41], "O44": [1.69, -0.6, 7.33], "O45": [10.26, 8.97, 8.93], "O47": [0.55, 8.26, 6.96], "O48": [7.97, 4.14, 2.4], "O50": [9.99, 5.71, 2.71], "O56": [8.13, 9.78, 6.98], "O58": [1.92, 4.68, 10.08], "O60": [4.3, 4.7, 10.23], "O61": [3.29, 6.46, 2.89], "O62": [3.13, 2.26, 10.39], "O64": [11.3, 6.07, 8.92], "O65": [4.13, 10.09, 0.64], "O67": [10.99, 5.92, 11.51], "O69": [12.23, 10.51, 9.44], "O70": [4.9, 2.02, 5.8], "O71": [7.14, 1.8, 2.17], "O72": [10.96, 10.9, 7.08], "O74": [2.04, 4.73, 3.84], "O76": [5.51, 1.12, 0.08], "O77": [3.44, -0.08, 5.37], "O78": [6.38, 10.72, 5.13], "O80": [6.93, 3.16, 4.57], "O82": [5.35, 3.77, 2.52], "O84": [4.8, 0.94, 3.33], "O85": [2.29, 1.75, 1.91], "O86": [8.02, 0.12, 0.43], "O87": [1.68, 6.84, 5.15], "Si90": [6.75, 3.19, 2.95], "Si92": [3.1, 3.79, 10.81], "Si98": [8.21, 8.4, 6.14], "Si100": [4.75, 8.86, -0.16], "Si101": [7.14, 7.07, 0.31], "Si102": [11.38, 9.82, 8.18], "Si105": [3.09, 6.2, 4.53], "Si106": [4.79, 0.63, 4.86], "Fe108": [3.93, 2.54, 2.51]}}]}